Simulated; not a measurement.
{"material": "amorphous Mg₀.₇Si₀.₃O₁.₃ on 4H-SiC", "family": "amorphous insulators on GaN and silicon carbide", "design": {"channel": "4H-SiC", "host": "Mg", "guest": "Si", "share": 0.3, "nitrogen": 0}, "what": "one cell of amorphous Mg₀.₇Si₀.₃O₁.₃", "formula": "Mg38O70Si16", "method": "Quenched from the melt with the learned potential PET-MAD, which also gave the vibrations, and relaxed with its cell in r²SCAN (our DFT code). The gap with vibrations is from one snapshot, so its difference from the gap at rest is noisy. A gap is at Γ. It passes over one filled level for every 20 anions, and up to as many empty ones that are spread over fewer than ten atoms. The optical permittivity is from r²SCAN in VASP.", "check_against_measurements": {"summary": "Barriers for holes were compared with 18 photoemission values from three groups, mostly of simple oxides on GaN. A change of insulator within one group's values was 0.63 eV off, against 1.03 eV for predicting no change, but among the metal oxides alone it was hardly better than predicting no change. Barriers for electrons failed the same check (1.6 eV off, no better than no change), and oxynitrides, the interface's own dipole and the other properties are unchecked.", "properties": {"barrier for holes": {"bar": "missed, with an error in a change of 0.63 eV, where 0.5 was allowed and predicting no change gives 1.03", "least_change_taken_as_resolved": "0.65 eV"}}, "failed": {"barrier for electrons": "an error in a change of 1.63 eV, against a bar of 0.50 and 1.60 for predicting no change"}}, "known_limit": "Against 12 measured cases on GaN and SiC, ten of this method's conduction edges were within about 0.8 eV, as often high as low. MgO's was about 3 eV too low, and that of an oxide of Al and Ti 1.5 eV too high. So a change in the barrier for electrons between insulators was no better than predicting none.", "caveats": ["By our own rule, a cell is partly crystallised if its cations' strongest Bragg peak is over half a perfect crystal's. Glassy ones have 0.15 to 0.4 of it, and some lie between.", "The hybrid's gaps of these glasses can miss those of real films by about 2 eV either way. Silica's is 9.9 eV against a measured 8.9 (Afanas'ev and Stesmans, 2000), and MgO's barriers on GaN are 2.3 eV for holes and 0.1 for electrons, against a measured 1.2 and 2.8 (Supardan and colleagues, 2019)."], "quench_ps": 14.4, "partly_crystallised": false, "density_g_cm3": 2.82, "optical_permittivity_zz": 2.641, "gap_ev": {"r2scan": 4.151, "hse06": 5.197, "dielectric_dependent_pbe0": 7.189, "dielectric_dependent_pbe0_with_vibrations": 6.988}, "cations": {"Mg": {"anions_around": 4.658, "median_bond_angstrom": 2.029}, "Si": {"anions_around": 4.0, "median_bond_angstrom": 1.621}}, "largest_force_left_ev_angstrom": 0.038, "structure_from_learned_potential": {"lattice_angstrom": [[11.371, 0.0, 0.0], [0.0, 11.371, 0.0], [0.0, 0.0, 11.371]], "sites_fractional": [["Mg", 0.2139, 0.3874, 0.8363], ["O", 0.7988, 0.0216, 0.4817], ["O", 0.3776, 0.0259, 0.6492], ["O", 0.7243, 0.7408, 0.0361], ["Mg", 0.2895, 0.6962, 0.5092], ["Mg", 0.6786, 0.2996, 0.9861], ["O", 0.775, 0.8058, 0.6201], ["Si", 0.6778, 0.9929, 0.4158], ["Mg", 0.7115, 0.8719, 0.208], ["Mg", 0.9582, 0.9081, 0.2164], ["Mg", 0.8693, 0.6273, 0.1752], ["O", 0.8511, 0.4662, 0.6453], ["O", 0.7335, 0.3982, 0.457], ["O", 0.5665, 0.5674, 0.957], ["Si", 0.1619, 0.2003, 0.4671], ["Mg", 0.8574, 0.7329, 0.7554], ["Mg", 0.7429, 0.5657, 0.991], ["O", 0.4887, 0.4428, 0.3184], ["Mg", 0.5684, 0.723, 0.8832], ["Mg", 0.0823, 0.5969, 0.038], ["O", 0.1738, 0.6717, 0.9165], ["Si", 0.1634, 0.3629, 0.1178], ["O", 0.0565, 0.2815, 0.1674], ["O", 0.451, 0.817, 0.9655], ["O", 0.8463, 0.2672, 0.2662], ["Si", 0.3387, 0.1616, 0.1332], ["O", 0.9889, 0.2629, 0.8362], ["Si", 0.1848, 0.7626, 0.2265], ["O", 0.7709, 0.4123, 0.9039], ["O", 0.1894, 0.451, 0.2269], ["Si", 0.5457, 0.332, 0.651], ["O", 0.2313, 0.8488, 0.5625], ["O", 0.4741, 0.7313, 0.7317], ["Mg", 0.2834, 0.795, 0.9584], ["O", 0.6307, 0.642, 0.4819], ["O", 0.712, 0.6505, 0.7913], ["O", 0.6799, 0.9329, 0.921], ["O", 0.4457, 0.7827, 0.4802], ["O", 0.5508, 0.0333, 0.4675], ["Mg", 0.6262, 0.7164, 0.6488], ["Mg", 0.0641, 0.8388, 0.5923], ["O", 0.8645, 0.7733, 0.29], ["O", 0.2701, 0.2201, 0.8501], ["Si", 0.1352, 0.6441, 0.7824], ["Mg", 0.7093, 0.4824, 0.7607], ["Mg", 0.4397, 0.2289, 0.9028], ["Si", 0.2309, 0.0004, 0.2919], ["Mg", 0.0238, 0.6578, 0.3541], ["Mg", 0.9482, 0.4327, 0.8991], ["Si", 0.792, 0.8551, 0.9848], ["O", 0.6865, 0.0397, 0.2847], ["O", 0.5403, 0.4739, 0.6723], ["Si", 0.6982, 0.0599, 0.8503], ["O", 0.3572, 0.9464, 0.3185], ["O", 0.0486, 0.0609, 0.9362], ["Mg", 0.9966, 0.1659, 0.6779], ["O", 0.0367, 0.7413, 0.74], ["O", 0.2181, 0.6814, 0.3389], ["Mg", 0.8156, 0.7508, 0.4605], ["Mg", 0.0005, 0.5427, 0.6027], ["O", 0.8353, 0.0978, 0.8495], ["O", 0.064, 0.7071, 0.1742], ["O", 0.5119, 0.3025, 0.5177], ["O", 0.2806, 0.2846, 0.094], ["Mg", 0.4565, 0.7713, 0.1356], ["Mg", 0.2226, 0.0719, 0.9186], ["O", 0.223, 0.9129, 0.85], ["Mg", 0.0411, 0.913, 0.8308], ["Mg", 0.5641, 0.5356, 0.1989], ["O", 0.1331, 0.8942, 0.2737], ["O", 0.1247, 0.4264, 0.9969], ["O", 0.2693, 0.3019, 0.4463], ["O", 0.9802, 0.6995, 0.5119], ["Si", 0.7957, 0.3522, 0.5772], ["O", 0.2454, 0.6461, 0.6914], ["Si", 0.5554, 0.7386, 0.4051], ["O", 0.2275, 0.078, 0.1725], ["Mg", 0.3057, 0.1905, 0.6868], ["Mg", 0.0601, 0.4026, 0.3397], ["O", 0.207, 0.0772, 0.4095], ["Si", 0.9372, 0.2, 0.1811], ["Si", 0.2514, 0.4283, 0.5328], ["O", 0.8878, 0.8427, 0.8831], ["O", 0.0698, 0.5145, 0.7739], ["Mg", 0.5322, 0.0868, 0.6311], ["O", 0.987, 0.9832, 0.6733], ["Mg", 0.8175, 0.969, 0.6431], ["Mg", 0.5203, 0.9707, 0.0035], ["O", 0.1169, 0.4663, 0.5003], ["Mg", 0.3294, 0.8637, 0.7141], ["O", 0.0465, 0.2435, 0.4036], ["Mg", 0.5084, 0.0258, 0.2728], ["O", 0.6135, 0.1458, 0.9253], ["O", 0.5506, 0.9113, 0.1571], ["O", 0.4085, 0.5436, 0.1131], ["O", 0.9193, 0.5717, 0.0118], ["Mg", 0.3981, 0.5675, 0.7319], ["O", 0.7274, 0.5172, 0.1699], ["O", 0.39, 0.095, 0.0171], ["Mg", 0.4343, 0.2916, 0.3675], ["O", 0.5123, 0.3516, 0.0035], ["O", 0.8836, 0.2003, 0.0453], ["O", 0.6594, 0.8448, 0.3937], ["O", 0.8797, 0.2387, 0.5668], ["Mg", 0.5686, 0.4758, 0.468], ["O", 0.2835, 0.7817, 0.1307], ["O", 0.5229, 0.6895, 0.2757], ["O", 0.43, 0.1763, 0.2401], ["Mg", 0.3638, 0.9425, 0.4945], ["O", 0.9411, 0.5195, 0.3039], ["O", 0.8386, 0.9265, 0.0963], ["Mg", 0.7972, 0.4257, 0.2979], ["O", 0.6694, 0.0359, 0.7147], ["Si", 0.4546, 0.485, 0.9888], ["O", 0.6886, 0.3127, 0.671], ["O", 0.3603, 0.4811, 0.8816], ["Mg", 0.3357, 0.5329, 0.284], ["O", 0.4813, 0.2343, 0.7305], ["Si", 0.9461, 0.1571, 0.9215], ["Mg", 0.8885, 0.1585, 0.4045], ["O", 0.1513, 0.183, 0.6059], ["O", 0.9615, 0.0776, 0.2475], ["O", 0.2823, 0.3887, 0.6647], ["O", 0.3404, 0.527, 0.4808]]}, "structure_after_r2scan": {"lattice_angstrom": [[11.273, 0.064, -0.071], [0.064, 11.129, -0.07], [-0.071, -0.07, 11.703]], "sites_fractional": [["Mg", 0.2149, 0.3897, 0.8403], ["O", 0.8052, 0.0173, 0.4769], ["O", 0.3748, 0.0241, 0.6491], ["O", 0.7417, 0.7331, 0.054], ["Mg", 0.2956, 0.699, 0.4893], ["Mg", 0.6863, 0.2908, 0.9869], ["O", 0.7732, 0.8053, 0.6173], ["Si", 0.678, 0.9973, 0.4164], ["Mg", 0.7171, 0.877, 0.2064], ["Mg", 0.9638, 0.9071, 0.2085], ["Mg", 0.8545, 0.6259, 0.1719], ["O", 0.8536, 0.4723, 0.6385], ["O", 0.7314, 0.3953, 0.4557], ["O", 0.5671, 0.5758, 0.9565], ["Si", 0.1603, 0.2081, 0.4694], ["Mg", 0.8494, 0.7369, 0.755], ["Mg", 0.7391, 0.5573, 0.9939], ["O", 0.4755, 0.4438, 0.3225], ["Mg", 0.5624, 0.7245, 0.8684], ["Mg", 0.0747, 0.5991, 0.042], ["O", 0.1451, 0.6891, 0.9227], ["Si", 0.1591, 0.3614, 0.1176], ["O", 0.0556, 0.2738, 0.1585], ["O", 0.4483, 0.8147, 0.9594], ["O", 0.8446, 0.2673, 0.2632], ["Si", 0.3394, 0.1621, 0.134], ["O", 0.9855, 0.2552, 0.8416], ["Si", 0.1934, 0.7642, 0.2226], ["O", 0.7698, 0.4071, 0.9004], ["O", 0.1828, 0.4511, 0.2255], ["Si", 0.5494, 0.3311, 0.6511], ["O", 0.2303, 0.8431, 0.5581], ["O", 0.473, 0.7326, 0.7215], ["Mg", 0.279, 0.7949, 0.954], ["O", 0.6308, 0.6409, 0.476], ["O", 0.7081, 0.6523, 0.7884], ["O", 0.6819, 0.9131, 0.919], ["O", 0.4481, 0.786, 0.4728], ["O", 0.5563, 0.0386, 0.4768], ["Mg", 0.6241, 0.7129, 0.6418], ["Mg", 0.0637, 0.839, 0.5938], ["O", 0.8633, 0.7802, 0.2857], ["O", 0.273, 0.2189, 0.8475], ["Si", 0.1264, 0.6411, 0.7923], ["Mg", 0.715, 0.4801, 0.7594], ["Mg", 0.4427, 0.2266, 0.9008], ["Si", 0.2338, 0.0056, 0.2959], ["Mg", 0.0073, 0.6778, 0.3414], ["Mg", 0.9501, 0.4271, 0.9057], ["Si", 0.7992, 0.8464, 0.99], ["O", 0.6824, 0.0455, 0.2893], ["O", 0.5442, 0.475, 0.6775], ["Si", 0.698, 0.0444, 0.8537], ["O", 0.3618, 0.9515, 0.3243], ["O", 0.0505, 0.0564, 0.9469], ["Mg", 0.9977, 0.1684, 0.681], ["O", 0.0224, 0.7194, 0.7236], ["O", 0.2376, 0.6778, 0.3255], ["Mg", 0.814, 0.7623, 0.4581], ["Mg", 0.9992, 0.5651, 0.5998], ["O", 0.8342, 0.0851, 0.8596], ["O", 0.067, 0.7134, 0.1753], ["O", 0.5083, 0.3057, 0.5217], ["O", 0.2817, 0.2875, 0.0942], ["Mg", 0.4631, 0.7611, 0.1237], ["Mg", 0.2238, 0.0725, 0.9162], ["O", 0.2208, 0.9131, 0.8435], ["Mg", 0.0402, 0.9116, 0.8362], ["Mg", 0.5612, 0.5255, 0.2058], ["O", 0.1395, 0.8943, 0.2777], ["O", 0.1248, 0.4275, 0.0002], ["O", 0.2702, 0.3088, 0.4537], ["O", 0.9805, 0.7143, 0.4983], ["Si", 0.7981, 0.3542, 0.5726], ["O", 0.2452, 0.6586, 0.7204], ["Si", 0.557, 0.7391, 0.3989], ["O", 0.2291, 0.081, 0.1791], ["Mg", 0.305, 0.1912, 0.6872], ["Mg", 0.0644, 0.4193, 0.3478], ["O", 0.2061, 0.0822, 0.4115], ["Si", 0.9343, 0.1986, 0.1791], ["Si", 0.2569, 0.4343, 0.5434], ["O", 0.8957, 0.8285, 0.8916], ["O", 0.0748, 0.5042, 0.7874], ["Mg", 0.5326, 0.0798, 0.6379], ["O", 0.9854, 0.9818, 0.6818], ["Mg", 0.8165, 0.9723, 0.6376], ["Mg", 0.5194, 0.9682, 0.0026], ["O", 0.1249, 0.4835, 0.5067], ["Mg", 0.3237, 0.851, 0.7108], ["O", 0.0473, 0.2556, 0.4017], ["Mg", 0.5088, 0.0216, 0.266], ["O", 0.6102, 0.1312, 0.9271], ["O", 0.5541, 0.9081, 0.151], ["O", 0.4132, 0.5443, 0.1089], ["O", 0.9144, 0.56, 0.0211], ["Mg", 0.394, 0.5648, 0.7252], ["O", 0.7216, 0.5053, 0.1693], ["O", 0.3865, 0.0935, 0.0192], ["Mg", 0.4343, 0.2863, 0.3722], ["O", 0.5183, 0.3514, 0.9989], ["O", 0.8767, 0.1998, 0.0457], ["O", 0.6597, 0.8471, 0.3898], ["O", 0.8845, 0.2377, 0.5638], ["Mg", 0.5524, 0.4794, 0.4733], ["O", 0.2862, 0.7852, 0.1247], ["O", 0.5265, 0.6893, 0.2719], ["O", 0.4335, 0.1783, 0.2375], ["Mg", 0.3624, 0.9443, 0.4974], ["O", 0.9361, 0.5268, 0.3051], ["O", 0.8405, 0.9333, 0.0925], ["Mg", 0.7951, 0.4262, 0.3018], ["O", 0.6705, 0.0261, 0.7205], ["Si", 0.4591, 0.4875, 0.9851], ["O", 0.6945, 0.3107, 0.6652], ["O", 0.3614, 0.4857, 0.8824], ["Mg", 0.3327, 0.5314, 0.2625], ["O", 0.4874, 0.2334, 0.7309], ["Si", 0.9439, 0.1512, 0.9274], ["Mg", 0.891, 0.1613, 0.3997], ["O", 0.1485, 0.1869, 0.6034], ["O", 0.9633, 0.0764, 0.2467], ["O", 0.2823, 0.389, 0.671], ["O", 0.3556, 0.5334, 0.512]]}, "run_times": ["r²SCAN and HSE06 on the channel's crystal in our DFT code (8 atoms): 8 s on 16 vCPUs (Intel Xeon).", "melt, quench and vibrations of the glass with PET-MAD, 6 runs (124 atoms): 2,793 to 3,827 s each on 4 vCPUs (AMD EPYC).", "r²SCAN relaxation of the glass in our DFT code, 6 runs (124 atoms): 147 to 289 s each on 16 vCPUs (AMD EPYC, Intel Xeon).", "levels of the glass in our DFT code, once with HSE06 and twice with dielectric-dependent PBE0, 6 runs (124 atoms): 283 to 440 s each on 16 vCPUs (AMD EPYC, Intel Xeon).", "melt and quench of the insulator on the channel with PET-MAD, 10 runs (295 atoms): 744 to 2,264 s each on 16 vCPUs (AMD EPYC, Intel Xeon).", "r²SCAN relaxation of the stack in our DFT code, 10 runs (391 atoms): 143 to 557 s each on 16 vCPUs (AMD EPYC, Intel Xeon)."]}